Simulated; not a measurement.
{"formula": "Y2ScZr", "space_group": "Amm2", "property": "orbital make-up of the electronic states", "method": {"name": "r²SCAN, with Löwdin's projections of the states", "program": "our DFT code", "known_error": "In our tests on 61 crystals, our DFT code and VASP agreed within 0.05 eV on a centre and 1 point on a share nine times in ten, but another choice of orbitals often changes a share by 10 to 60% of itself, and typically moves a centre by 0.1 eV, or by 0.3 for an early metal's d and 0.7 for a metal's p."}, "notes": ["Our DFT code projects the states on free atoms' orbitals, made orthogonal by Löwdin's method, and our own script averages over energy, so counts and shares are approximate.", "A shell's centre is the mean energy of the middle 80% of its filled states, over all its element's atoms, and its marks are the means around their 10% and 90% points. Its count includes its share of the bonds, so a formally empty shell has one too.", "Energies are from the Fermi level, and states are counted down to −17 eV. A shell may have gaps between its marks, so its centre is a mean and needn't be a level. Weight in a distant band can pull a mark far out, and the centre too.", "Densities of states are of both spins, and are converged to about 5%, except beside narrow peaks and in dips. Those at the Fermi level are averaged over about 0.1 eV, so beside a steep edge they take in its tail.", "The rest of the states lies in shells that aren't named, such as most elements' outer s, or in no orbital, as between the atoms. Most metals' empty p shells aren't projected on, so their neighbours' counts and shares take in part of that weight.", "The d shells of Y and Sc are wide enough to take in part of the neighbours' states, so their weight in the filled states and at the Fermi level can be too high.", "The remaining notes are on the crystal's structure and ground state.", "r²SCAN can give a metal moments that are too large, or that the real one lacks, and can choose the wrong order."], "structure": {"cell": {"a": 5.243, "b": 3.422, "c": 12.703}, "sites": [["Y", "2a", 0, 0, 0], ["Y", "2b", 0.5, 0, 0.3378], ["Sc", "2a", 0, 0, 0.7251], ["Zr", "2b", 0.5, 0, 0.608]], "relaxed_in": "r²SCAN", "starting_structure": "a calculated one from the Alexandria database"}, "values": {"filled_shells": {"Y 4d": {"electrons_per_atom": 2.1, "centre_eV": -0.95, "lower_mark_eV": -2.1, "upper_mark_eV": -0.2}, "Sc 3d": {"electrons_per_atom": 1.8, "centre_eV": -0.76, "lower_mark_eV": -1.8, "upper_mark_eV": -0.2}, "Zr 4d": {"electrons_per_atom": 3.1, "centre_eV": -0.87, "lower_mark_eV": -1.9, "upper_mark_eV": -0.2}}, "states_at_the_fermi_level_per_eV_per_atom": 1.07, "mean_states_per_eV_per_atom_in_ranges_from_the_fermi_level": {"−1.5 to 0 eV": 1.37, "−0.3 to 0 eV": 1.54, "0 to 0.3 eV": 1.04, "0 to 1.5 eV": 1.23}, "shares_at_the_fermi_level_percent": {"Y 4d": 39, "Zr 4d": 25, "Sc 3d": 20, "the rest": 16}, "states_at_the_fermi_level_per_eV_per_atom_of_its_element": {"Y 4d": 0.83, "Sc 3d": 0.85, "Zr 4d": 1.08}}, "ground_state": {"method": "r²SCAN", "program": "our DFT code", "energy_above_hull_meV_per_atom": 89, "magnetic_order": "antiferromagnetic"}, "notes_on_the_results": {"notes": ["Within 1.5 eV of the Fermi level the density of states, per eV and atom and averaged over about 0.1 eV, is highest (2.08) at the upper end of that range. Within 1.5 eV of the Fermi level it is lowest (0.69) at +0.50 eV."]}, "run_times": {"this_property": ["Our DFT code, r²SCAN single point with density of states (8 atoms, 210 k-points, 1,482-point k-mesh for the density of states, spin-polarised): 4.3 min on 16 vCPUs (AMD EPYC)."]}}